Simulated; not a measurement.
{"step": "Ru(PF3)5* → Ru(PF3)4* + PF3*", "covered_by": "O*, 8 in the cell, or 5.0 a nm²", "face": "Ru(0001)", "about": "Part of a network of reactions for the thermal atomic layer deposition of Ru on itself. The slab was cut from the crystal at rev-vdW-DF2's lattice (a = 2.711, c = 4.276 Å), and is 6.4 Å thick, with its lowest 50% of atoms held. In rev-vdW-DF2's tests of this slab with Cl, CO and an adatom, a finer k-mesh than the energies' moved an energy of adsorption by up to 0.01 eV (0.5%), a wider cell (where the site was the same) by 0.01 eV (0.6%), and more held layers by 0.07 eV (3.3%), where the percentages are of those energies' mean size.", "method": "Plane-wave PAW DFT in our DFT code. rev-vdW-DF2 made the structures and vibrations, from starts that learned potentials proposed, and r²SCAN+rVV10, optB88-vdW and RPBE are single points on those structures. optB88-vdW is close kin to rev-vdW-DF2, so their agreement shows little. RPBE has no dispersion, so it binds large fragments too weakly, to the slab and to each other. A star marks what is adsorbed. Energies are electronic, with no zero-point energy unless they say so. PET-MAD ran with D3 dispersion. The slab is Ru100, with its lowest 50 atoms held, in a cell of 1.59 nm² by 27.5 Å, with a dipole correction. Its k-mesh is 2×2 shifted for structures and 3×3 shifted for energies, which are extrapolated from a Gaussian smearing of 0.2 eV. Each energy had a search for lower electronic states. rev-vdW-DF2's also tested for a magnet, and the other methods have spin only where it found one. In a bond or a structure the slab's atoms are marked (s) and the layer's (l), and z is from the slab's highest atom under the layer alone. Atoms count as bonded within 1.22 times the sum of their covalent radii plus 0.1 Å, and hollows of different stacking aren't told apart. Wavenumbers are with the slab held still, so by the reduced mass the stretch of a bond to one of its atoms is too low, by up to about half where that atom is much the lighter. The layer is held still too, so the stretch of a heavy atom's bond to one of its light atoms can be several times too low. The layer's copies are spectators, and whatever the equation names is added to them. Every structure has that same count, which stay whole on the slab but are arranged anew, and its energy is taken against the layer alone, as its own search arranged it, which needn't be the lowest way. What is added can squeeze the spectators into the rest of a small cell, which can cost more than on a wide face at this coverage. Only a metal atom that is added, bare or in a complex, may bond to spectators, and not if one of its ligands is their like. Any other bond to one counts as another species, and so as another step. Whether such a layer would form, or last at a process's temperature, isn't tested here. Each reactant and product is at its lowest found, in a cell of its own with the whole layer. But Ru(PF3)5* was sought by landing the free molecule, so a lower form may lie behind a barrier. A path may pass through such a form, and the values still count from the given one.", "the_layer_alone_in_rev-vdW-DF2": {"copies_by_their_bonds": {"O to 3 Ru": 8}}, "search": "The learned potential PET-MAD began 18 scans and 40 guesses with the bonds half made, tried tops in 96 further arrangements of the spectators, and refined the lowest. DFT tried 2 of its lowest paths, and a lower one may exist. Moves between sites, of the spectators too, are taken to be faster than the step.", "known_errors": ["Against 15 barriers of small molecules on Ru, Rh, Ir and NiAl, derived from measurements (three are those of functionals that match molecular beams, one of them RPBE), the mean absolute error was 0.41 eV (46% of the mean size) in rev-vdW-DF2, 0.50 (55%) in r²SCAN+rVV10, 0.35 (39%) in optB88-vdW and 0.16 (18%) in RPBE. On average rev-vdW-DF2 put the 7 from the gas 0.56 eV (77%) too low, the 5 splittings on the surface 0.29 eV (31%) too low and the 3 recombinations 0.28 eV (22%) too high. In rev-vdW-DF2, 29 differences between them of over 0.2 eV (0.87 on average) were 58% off, and 86% had the right sign. So rev-vdW-DF2 missed our pass mark (0.2 eV and 25%, with differences under 50% off and 85% right in sign). RPBE met it. Trends between faces are barely tested. No measured case had a halogen, a precursor or a large ligand, or was on Mo or a silicide.", "In all 26 whole reactions that were checked against tabulated enthalpies (of metal halides, carbonyls and RuO₄), all four methods put the way from the gaseous precursor to the film too far uphill, by a mean 1.6 to 1.9 eV a molecule (47% to 57% of the mean size). Their spread doesn't show this error, and how it's shared among the steps is unknown.", "That check is of clean faces. Among spectators only two values were checked, water's binding among O on Ru and CO's barrier to burning among O on Rh (with 0.44 of a layer, against the measured 0.5), and the mean absolute error was 0.18 eV (20% of the mean size) in rev-vdW-DF2, 0.33 (37%) in r²SCAN+rVV10, 0.18 (21%) in optB88-vdW and 0.27 (30%) in RPBE. These are too few for a pass.", "A lower arrangement may exist. A fragment that is no step's reactant has seldom had such a start.", "Of 161 random states and tops on covered faces, a search twice as long from another seed found one lower by over 0.1 eV for 29 (18%), by 1.12 eV at most, and only a higher one for 25. It found one for 1 of the 2 that had none.", "In 14 random cases with no spin in the narrower cells, VASP's r²SCAN+rVV10 gave the saddles' heights over their two ends within 0.008 eV of this program's on average (1.0% of their mean size), and 0.04 eV at worst."], "outcome": "The top is a saddle that was converged on DFT's forces, with a negative curvature along its mode. DFT relaxations from its two sides gave the structures before and after it. Those could stop at 0.05 eV/Å, so either may be a shelf and no true minimum.", "top_above_the_reactants_eV": {"covered": {"rev-vdW-DF2": 1.58, "r²SCAN+rVV10": 1.44, "optB88-vdW": 1.56, "RPBE": 3.24, "range": "1.80 eV, 92% of their mean size (0.14 eV without RPBE)"}, "clean": {"rev-vdW-DF2": 0.44, "r²SCAN+rVV10": 0.15, "optB88-vdW": 0.4, "RPBE": 1.64}}, "top_above_the_free_molecule_eV": {"covered": {"rev-vdW-DF2": 0.92, "r²SCAN+rVV10": 0.46, "optB88-vdW": 0.64, "RPBE": 3.67, "range": "3.21 eV, 226% of their mean size (0.46 eV without RPBE)", "signs": "agree"}, "clean": {"rev-vdW-DF2": -0.07, "r²SCAN+rVV10": -0.64, "optB88-vdW": -0.34, "RPBE": 2.06}}, "rise_of_the_top_from_the_clean_face_eV": {"rev-vdW-DF2": 0.99, "r²SCAN+rVV10": 1.1, "optB88-vdW": 0.98, "RPBE": 1.61, "range": "0.63 eV, 54% of their mean size (0.12 eV without RPBE)", "signs": "agree"}, "rates": {"about": "By transition-state theory, at kT/h over the highest in free energy of the top and the two sides, with no tunnelling, diffusion or count of equivalent paths. Where two fragments meet, a constant is per site, and is to be multiplied by both coverages. The adsorbate's atoms vibrate harmonically on a rigid slab, with imaginary modes and those under 50 cm⁻¹ raised to that, which understates the entropy of what is loosely bound. They leave out the layer's own vibrations and the entropy of its arrangements. The products apart have no energy here, so no rise to them is counted.", "°C": [200, 300, 400], "forward": {"rev-vdW-DF2_zero_point_change_to_the_top_eV": -0.08, "rev-vdW-DF2_prefactor_over_the_top_at_300_°C_per_s": "1.3e+12", "log10_rate_constant_per_s": {"rev-vdW-DF2": [-3.9, -1.1, 0.9], "r²SCAN+rVV10": [-2.4, 0.2, 2.0], "optB88-vdW": [-3.8, -0.9, 1.1], "RPBE": [-21.6, -15.7, -11.5], "range": [19.2, 15.9, 13.5], "range_without_RPBE": [1.5, 1.3, 1.1]}}, "from_the_gas": {"about": "Of an ideal gas that is trapped at every collision, and then either leaves or takes this step, on 15 sites a nm². It assumes a free way to where the path begins, which may be a ready hole in the layer, so the real chance may be orders of magnitude lower.", "collisions_per_site_and_s_at_10_Pa": [3500.0, 3200.0, 2900.0], "log10_chance_per_collision_if_the_way_in_is_free": {"rev-vdW-DF2": [-15.5, -13.7, -12.3], "r²SCAN+rVV10": [-10.6, -9.6, -8.9], "optB88-vdW": [-12.5, -11.1, -10.2], "RPBE": [-44.7, -37.8, -32.9], "range": [34.1, 28.2, 24.0], "range_without_RPBE": [4.9, 4.1, 3.4]}}}, "in_rev-vdW-DF2": {"apart": {"Ru(PF3)5*": "no bond to the slab"}, "along_the_path": {"before": {"eV_against_the_top_on_the_structures_mesh": -0.61, "parting_Ru1–P11_Å": 2.25, "bonded": "P to 1 Ru; F to 1 Ru"}, "top": {"eV_against_the_top_on_the_structures_mesh": 0.0, "parting_Ru1–P11_Å": 3.02, "bonded": "Ru to 2 Ru; P to 1 Ru; F to 1 Ru"}, "after": {"eV_against_the_top_on_the_structures_mesh": -1.78, "parting_Ru1–P11_Å": 5.78, "bonded": "Ru to 3 Ru; P to 3 Ru"}}, "at_the_top": {"bonds_to_the_slab_Å": {"Ru1–Ru(s)": [3.01, 3.11], "P7–Ru(s)": [2.33], "F8–Ru(s)": [2.4]}, "own_bonds_Å": {"Ru1–P3": 2.25, "F2–P3": 1.59, "P3–F4": 1.59, "P3–F5": 1.57, "Ru1–P7": 2.5, "F6–P7": 1.65, "P7–F8": 1.66, "P7–F9": 1.64, "F10–P11": 1.57, "P11–F12": 1.58, "P11–F13": 1.58, "Ru1–P15": 2.3, "F14–P15": 1.59, "P15–F16": 1.57, "P15–F17": 1.58, "Ru1–P19": 2.27, "F18–P19": 1.58, "P19–F20": 1.56, "P19–F21": 1.59}, "bader_charge_e": -0.24, "bader_charges_e": {"Ru1": 0.09, "F2": -0.79, "P3": 2.35, "F4": -0.8, "F5": -0.78, "F6": -0.78, "P7": 1.95, "F8": -0.78, "F9": -0.79, "F10": -0.77, "P11": 2.45, "F12": -0.78, "F13": -0.78, "F14": -0.79, "P15": 2.36, "F16": -0.78, "F17": -0.81, "F18": -0.78, "P19": 2.36, "F20": -0.78, "F21": -0.81}, "work_function_eV": {"the_layer_alone": 5.69, "with_it": 5.34}, "wavenumbers_cm-1": "133i 26 29 35 38 44 52 57 58 66 70 80 85 91 95 99 108 109 115 118 122 154 172 178 182 192 195 197 201 210 219 251 274 286 325 332 335 340 347 364 374 379 415 451 469 479 491 500 594 652 662 753 761 778 782 787 804 824 834 841 848 861 875", "to_the_nearest_spectators_Å": ["P15–O(l) 2.86", "P19–O(l) 2.94", "F4–O(l) 3.37"], "structure_Å": "Ru1 0.00 0.00 2.80; F2 -0.40 2.63 4.69; P3 0.15 2.20 3.27; F4 -0.65 3.31 2.45; F5 1.53 2.94 3.35; F6 -0.24 -2.63 3.95; P7 -0.16 -2.45 2.32; F8 -1.43 -3.52 2.25; F9 1.09 -3.51 2.32; F10 0.14 -1.48 6.65; P11 0.01 -0.15 5.82; F12 1.24 0.64 6.40; F13 -1.13 0.55 6.65; F14 -2.46 -0.94 4.63; P15 -2.24 -0.07 3.32; F16 -2.98 1.21 3.82; F17 -3.41 -0.77 2.51; F18 2.30 -1.32 4.59; P19 2.17 -0.41 3.30; F20 3.16 0.72 3.76; F21 3.18 -1.27 2.42; Ru(s) -0.13 -1.49 0.19; Ru(s) 1.15 0.83 0.03; Ru(s) -1.47 -3.84 -0.12; O(l) -2.85 1.67 1.14; O(l) 2.62 1.55 1.16; O(l) -0.15 6.40 1.19"}}, "notes": ["On the clean face, the saddle's mode hardly changes the reacting Ru–P distance, so it's mainly another motion, such as a turn, a slide or an approach to the slab.", "Past the top further bonds part, to give Ru(PF3)3* + 2 PF3*, so the path doesn't end at the equation's products.", "In RPBE the reactant lies above the free molecule at this structure, so barriers and rates from that state mean little there."], "run_times": ["a search for a fragment's layers with the learned potential PET-MAD (137 atoms): 3,325 s on 16 vCPUs (AMD EPYC).", "anneals by molecular dynamics, and relaxations with a learned potential, and not DFT (108 atoms): 91 s on one shared H100.", "relaxations with a learned potential, and not DFT (108 atoms): 1 s on one shared H100.", "rev-vdW-DF2 relaxation of a slab in our DFT code, 4 runs (108 atoms): 76 to 169 s each on 16 vCPUs (AMD EPYC).", "rev-vdW-DF2 single point on a slab in our DFT code, with a search for lower electronic states, 3 runs (108 atoms): 48 to 780 s each on 16 vCPUs (AMD EPYC).", "a search for a fragment's poses with the learned potential PET-MAD (121 atoms): 1,424 s on 16 vCPUs (AMD EPYC).", "a search for a step's saddles with the learned potential PET-MAD, 2 runs (121 to 129 atoms): 2,306 to 4,125 s each on 16 vCPUs (AMD EPYC).", "a search for a fragment's poses among spectators with the learned potential PET-MAD (129 atoms): 579 s on 16 vCPUs (Intel Xeon).", "rev-vdW-DF2 search for a saddle and its ends in our DFT code, with the learned potential PET-MAD choosing the steps (129 atoms): 4,352 s on 16 vCPUs (Intel Xeon).", "r²SCAN+rVV10 single point on a slab in our DFT code, with a search for lower electronic states, 2 runs (108 to 129 atoms): 284 to 1,457 s each on 16 vCPUs (AMD EPYC, Intel Xeon).", "optB88-vdW single point on a slab in our DFT code, with a search for lower electronic states, 2 runs (108 to 129 atoms): 93 to 137 s each on 16 vCPUs (AMD EPYC).", "RPBE single point on a slab in our DFT code, with a search for lower electronic states, 2 runs (108 to 129 atoms): 75 to 316 s each on 16 vCPUs (AMD EPYC, Intel Xeon).", "a run of our DFT code that needed more memory (129 atoms): 329 s on 16 vCPUs (AMD EPYC).", "rev-vdW-DF2 single point on a slab in our DFT code, with a search for lower electronic states (129 atoms): 595 s on 32 vCPUs (AMD EPYC).", "rev-vdW-DF2 force constants of an adsorbate by finite differences in our DFT code, 4 runs (129 atoms): 1,218 to 3,384 s each on 16 vCPUs (AMD EPYC, Intel Xeon)."]}